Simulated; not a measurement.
{"formula": "LiNbO3", "space_group": "R-3", "property": "dielectric response", "method": {"name": "r²SCAN perturbation theory, at 0 K", "program": "dft", "known_error": "In our tests against measurements, in r²SCAN, electronic permittivities under 5, in transition metals' compounds, were typically 10% off (4 crystals), and static ones from 20 to 40 were 16% off (20, mostly measured at room temperature)."}, "notes": ["The indices and the reflectance, at normal incidence, hold well below the gap and above the vibrations, and the polarisability is by Clausius and Mossotti's relation. A single permittivity is a mean over directions, and the single index and the reflectance follow from the mean electronic permittivity. The principal indices are listed lowest first, and the birefringence is their spread.", "Tensors have x along a and y in the plane of a and b, and a Born tensor is that of the atom at its site's listed position, with a row for each direction of the field.", "The listed frequencies are harmonic, at Γ and transverse, with each degenerate set given once. Stability away from Γ wasn't calculated.", "The remaining notes are on the crystal's structure and ground state.", "A real form can lie above another if it is made at high pressure or temperature. DFT can also misrank two forms, as r²SCAN puts rutile above anatase, and hcp Co above bcc.", "In a wide-gap oxide of Ti, V, Nb, Ta, Mo or W, the gap in r²SCAN is typically 0 to 15% below the measured edge of absorption, by our tests."], "structure": {"cell": {"a": 5.209, "c": 14.219}, "sites": [["Li", "6c", 0, 0, 0.1433], ["Nb", "6c", 0, 0, 0.3562], ["O", "18f", 0.029, 0.3173, 0.2556]], "relaxed_in": "r²SCAN", "starting_structure": "a measured one from the Crystallography Open Database"}, "values": {"static_permittivity": 21.6, "electronic_permittivity": 4.15, "ionic_permittivity": 17.4, "refractive_index": 2.04, "principal_refractive_indices": [1.771, 2.157, 2.157], "birefringence": 0.386, "reflectance_below_the_gap": 0.117, "electronic_polarisability_Å3_per_formula_unit": 6.81, "static_permittivity_tensor": [[26.9, 0, 0], [0, 26.9, 0], [0, 0, 11.0]], "electronic_permittivity_tensor": [[4.65, 0, 0], [0, 4.65, 0], [0, 0, 3.14]], "born_charges_e": [{"site": "Li", "mean": 1.32, "tensor": [[1.23, 0.01, 0], [-0.01, 1.23, 0], [0, 0, 1.49]]}, {"site": "Nb", "mean": 5.47, "tensor": [[6.68, 0.15, 0], [-0.15, 6.68, 0], [0, 0, 3.06]]}, {"site": "O", "mean": -2.26, "tensor": [[-1.37, -0.38, -0.35], [-0.28, -3.9, -0.05], [-0.39, -0.1, -1.52]]}], "infrared_active_frequencies_cm-1": [204, 245, 258, 297, 397, 507, 595, 789], "permittivity_that_each_adds": [3.57, 8.99, 1.43, 0.91, 0.56, 0.26, 1.69, 0.03], "other_optical_frequencies_cm-1": [174, 208, 243, 270, 288, 334, 465, 471, 682, 730], "highest_polar_longitudinal_frequency_cm-1": 825}, "measured": ["Measured on LiNbO3 (R3c): electronic permittivity 4.5 (single crystal, at 1060 nm, square of refractive index at 1.06 um).", "Measured: highest zone-centre phonon 738 cm⁻¹ (powder, Raman scattering).", "Measured on LiNbO3 (R3c): refractive index 2.29 (at 600 nm).", "Measured on LiNbO3 (R3c): refractive index 2.286 (single crystal, n0).", "Measured on LiNbO3 (R3c): size of the birefringence 0.09 (single crystal, at 589 nm).", "Measured on LiNbO3 (R3c): size of the birefringence 0.0919 (single crystal, at 600 nm).", "Measured on LiNbO3 (R3c): size of the birefringence 0.086 (single crystal, at 633 nm).", "Measured on LiNbO3 (R3c): static permittivity 28 (single crystal, along polar axis).", "Measured on LiNbO3 (R3c): static permittivity 28 (single crystal, 298 K, component along modulating field)."], "ground_state": {"method": "r²SCAN", "program": "dft", "energy_above_hull_meV_per_atom": 31, "magnetic_order": "none"}, "notes_on_the_results": {"notes": ["Of the 17.4 that the ions add to the mean permittivity, 8.99 comes from the vibration at 245 cm⁻¹ (kinetic energy 79% O and 21% Nb), 3.57 from that at 204 cm⁻¹ (93% Li) and 1.69 from that at 595 cm⁻¹ (87% O and 13% Nb). The polar vibrations' mean frequency, weighted by what each adds and taken over inverse squares, is 251 cm⁻¹.", "The lowest optical vibration's kinetic energy is 89% Nb, and the highest one's 96% O.", "The structure's symmetry forbids piezoelectricity.", "The remaining notes are on the crystal's structure and ground state.", "The crystal lies 31 meV per atom above another structure of this formula, a measured one (COD 2101175) in space group R3c."]}, "run_times": {"this_property": ["r²SCAN DFPT Γ-point phonons, permittivity and Born charges with their ground state (10 atoms, 98 k-points): 47 s on 16 vCPUs (AMD EPYC)."]}}